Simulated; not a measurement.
{"formula": "FrFeSe2", "space_group": "C2/c", "property": "band gap", "method": {"name": "HSE06, without phonons or spin–orbit coupling, but for the values that name the coupling", "program": "dft", "known_error": "In our tests on 44 magnetic insulators of 3d metals, HSE06 missed the measured gap, mostly an edge of absorption, by 0.7 eV on average, and was usually too wide."}, "notes": ["HSE06 can open a false gap in a magnetic chalcogenide, pnictide or intermetallic compound of V, Cr, Fe, Co or Ni that is really a metal, or make a real gap far too wide: in one of our tests three times the measured one.", "That is with the moments along c, and is only an estimate, since a magnet's band edges may be other states in the two methods.", "Coordinates of k are in the reciprocal axes of the conventional cell.", "The remaining notes are on the crystal's structure and ground state.", "Nearly all the compounds of Fr from which the hull is built are copies of like elements' compounds, so a missing competing phase is likelier than usual.", "r²SCAN+rVV10 can choose the wrong magnetic order, or give one to a crystal that really has none."], "values": {"band_gap_eV": 2.17, "gap_type": "indirect", "valence_top_at": "zone-boundary point k = (0, 0, 0.5)", "conduction_bottom_at": "zone-boundary point k = (0.5, 0.5, 0)", "least_direct_gap_eV": 2.45, "least_direct_gap_at": "zone-boundary point k = (0, 0, 0.5)", "band_gap_with_spin_orbit_eV": 2.15}, "structure": {"cell": {"a": 7.778, "b": 12.704, "c": 5.764, "beta": 111.57}, "sites": [["Fr", "4e", 0, 0.144, 0.25], ["Fe", "4e", 0, 0.5011, 0.25], ["Se", "8f", 0.1833, 0.3959, 0.0924]], "relaxed_in": "r²SCAN+rVV10", "starting_structure": "a guess, made by putting other elements into another crystal's structure, with its cell estimated from like compounds, by learned potentials and a fit to DFT's volumes"}, "ground_state": {"method": "r²SCAN+rVV10", "program": "dft", "energy_above_hull_meV_per_atom": 0, "band_gap_eV": 1.17, "band_gap_with_spin_orbit_eV": 1.15, "magnetic_order": "antiferromagnetic"}, "notes_on_the_results": {"notes": ["The gap with spin–orbit coupling is HSE06's, less the 0.02 eV that the coupling takes from the gap in r²SCAN+rVV10 on this structure."]}, "run_times": {"this_property": ["HSE06 single point with band energies (8 atoms, 24 k-points, bands at 2 k-points, spin-polarised): 38 s on 32 vCPUs (Intel Xeon)."]}}